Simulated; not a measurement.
{"material": "amorphous SiO₂/largely crystalline HfO₂ with an oxide layer of 50% Be and 50% Mg, at 10.9×10¹⁴ cations/cm²", "family": "thinner and thicker dipole layers between amorphous silica and largely crystalline hafnia", "design": {"dopant": "Be", "codopant": "Mg", "share": 50, "cations": 12}, "added_cations_1e14_per_cm2": {"Be": 5.44, "Mg": 5.44}, "method": "Learned potentials made this structure. NEP89 quenched the two films, and PET-MAD relaxed them, and then, with every mass set to 25 u, melted the middle of the stack at 5000 K, held it at 3200 K for 4.5 ps, cooled it to 1400 K in 9 ps and then to 100 K, and relaxed it. r²SCAN at 500 eV (PAW, Γ point, dipole correction) then relaxed it for up to 12 steps, towards 0.12 eV/Å. Atoms tagged 0 stayed where the potentials put them, and those tagged 2 moved as one body. The undoped stacks' and crystalline oxides' values were calculated beforehand in the DFT code, with the same PAW files. A threshold shift is the vacuum step of a blank, which is the same stack with a layer of HfO₂, less this stack's. The blank's layer has as many cations as this one. What HSE06 adds to the blank is taken from a blank with eight. No cell was tested for whether bonds still join the silica to the hafnia.", "check_against_measurements": "At this dose the method failed its check. With La, Al and Y, mean shifts from the blank were 0.37 V off, where predicting no shift gives 0.29, though the three came out in the measured order. From the stack with no layer, which wasn't the check's zero, they were 0.20 V off. The measured values were interpolated or scaled from other doses, and the other elements and quantities are unchecked at this one. No measured shift was compared for Be. Measured with Mg alone, in other stacks: −0.2 V (Ritzenthaler et al., ICICDT 2015) and −0.5 V (Sato et al., VLSI Symposium 2008), both at unknown doses.", "limits": "There is no silicon channel, gate metal or fixed charge, and the layer was put at the interface by hand. The potentials have no explicit long-range electrostatics. PET-MAD's energies favour large dipoles more than r²SCAN's do, so it probably exaggerates differences between layers. The slab's free faces can set its gap. The melt's height is fixed by an assumed volume for each oxide, which the added thickness mostly repeats.", "note": "This is one small glass. Its step scatters from glass to glass by 0.6 to 1.2 V, depending on the layer, so only the mean of many is a prediction. A state's shares are as the DFT code divides it among the atoms, and another division would give other shares.", "zero_of_the_shifts": "The blank only adds HfO₂ to HfO₂, which should shift nothing, yet its vacuum step lies 0.41 ± 0.05 V from that of the stack with no layer, for an unknown cause. So the zero of these shifts is unsure by about that much, and those from the blank were mostly more negative than the measured ones. This layer's mean shift is negative from the blank and positive from the stack with no layer, so the calculation doesn't show which way it moves a threshold.", "threshold_shift_of_all_cells_V": {"mean": -0.399, "standard_error": 0.084, "cells": 128, "mean_from_the_stack_with_no_layer": 0.011}, "r2SCAN": {"vacuum_step_hafnia_less_silica_eV": -2.218, "slab_gap_eV": 3.112, "highest_filled_state_shares": {"Si": 0.04, "O": 0.94, "Hf": 0.0, "Mg": 0.02, "Be": 0.0}, "lowest_empty_state_shares": {"Si": 0.0, "O": 0.39, "Hf": 0.61, "Mg": 0.0, "Be": 0.0}, "threshold_shift_V": 0.764, "largest_force_left_eV_per_angstrom": 0.17, "dopants": {"Be": {"effective_coordination_number": 3.14, "oxygen_bond_angstrom": 1.593, "share_of_its_oxygens_on_Si": 0.38, "share_of_its_oxygens_on_Hf": 0.69}, "Mg": {"effective_coordination_number": 3.75, "oxygen_bond_angstrom": 1.999, "share_of_its_oxygens_on_Si": 0.68, "share_of_its_oxygens_on_Hf": 0.37}}, "Si_O_Si_bridges": 39, "oxygens_on_one_Si": 18, "O_O_bonds": 0}, "structure_from_the_learned_potentials": {"cell_angstrom": [10.5, 10.5, 29.0], "elements": "Si O O O O Si O Si O O O O O O O O Si O O O O Si Si O Si Si Si Si O O O O O O O O O Si O O O Si Si O O O Si O Si Si Si Si O O Si O O O O O O O Si Si O O Si Si O Si O O O O O O O Hf O O O O O O Hf Hf Hf Hf Hf Hf Hf O O Hf Hf Hf Hf Hf Hf Hf Hf Hf Hf O O O O O Hf O O O Hf O O Hf O O O O O O O O O O O O O Hf O O Hf O O O O O Hf O O O O O Mg Be O O O O Be Be O O O Mg Be Mg Mg O Mg O O Mg O Be Be O", "tags": "000001100110010111111111100010001000000110111110011101001001010011111110221112121112121112222121111112212212211121221112221222122211222211122112111111111111111111111111", "positions_angstrom": [[9.438, 1.567, 7.57], [3.667, 6.087, 7.729], [10.252, 8.343, 5.95], [7.912, 2.169, 7.723], [0.241, 3.894, 8.851], [0.856, 9.592, 11.144], [9.774, 8.584, 13.753], [0.986, 3.529, 7.478], [6.335, 0.138, 7.484], [1.834, 7.857, 14.616], [5.903, 9.692, 10.002], [3.45, 8.221, 9.253], [4.907, 9.695, 5.593], [5.577, 3.354, 12.912], [9.073, 8.654, 8.449], [1.153, 5.223, 10.779], [9.583, 2.146, 14.702], [2.486, 5.468, 13.009], [0.228, 1.084, 14.542], [3.173, 3.305, 11.699], [10.229, 0.139, 11.574], [6.276, 8.208, 10.53], [5.796, 7.392, 13.351], [8.497, 1.861, 15.893], [10.259, 4.935, 9.927], [6.342, 1.71, 7.84], [2.511, 9.424, 8.663], [1.383, 8.343, 6.153], [1.684, 9.185, 12.5], [2.467, 2.821, 7.6], [5.47, 8.047, 7.533], [5.261, 2.635, 7.023], [6.106, 5.877, 12.947], [9.355, 0.16, 6.789], [1.267, 4.969, 6.804], [10.402, 2.577, 6.714], [9.43, 6.233, 9.19], [3.481, 10.419, 6.004], [10.253, 1.352, 8.964], [1.854, 10.101, 9.965], [5.602, 6.933, 9.747], [2.72, 5.62, 6.483], [1.94, 4.372, 11.97], [9.318, 3.918, 10.9], [6.037, 1.778, 9.434], [6.67, 0.118, 14.892], [9.66, 3.94, 12.535], [7.583, 8.795, 6.204], [6.082, 9.27, 6.669], [6.149, 0.695, 10.642], [0.931, 3.852, 16.24], [9.268, 7.766, 9.75], [2.229, 6.995, 5.719], [3.755, 1.756, 13.867], [9.071, 9.065, 6.86], [2.196, 9.582, 5.434], [9.323, 5.351, 13.118], [1.453, 8.596, 7.759], [3.56, 4.339, 5.816], [7.917, 8.021, 10.69], [3.37, 10.364, 7.645], [0.038, 8.236, 10.634], [4.518, 7.212, 8.542], [3.714, 2.834, 6.503], [7.044, 4.486, 14.992], [7.013, 8.042, 14.213], [5.849, 4.588, 13.915], [6.922, 9.135, 15.456], [0.304, 8.28, 18.127], [4.32, 2.413, 12.486], [0.748, 3.478, 12.615], [3.457, 1.497, 5.573], [0.254, 9.811, 21.539], [3.758, 2.037, 21.748], [2.005, 8.607, 19.911], [3.663, 10.297, 15.322], [7.206, 0.872, 17.767], [7.256, 0.565, 23.128], [5.47, 0.652, 19.655], [7.252, 9.81, 21.541], [5.523, 3.459, 19.878], [4.314, 5.894, 17.557], [1.84, 6.031, 19.14], [5.504, 6.972, 23.559], [7.227, 4.835, 19.38], [3.756, 0.563, 23.127], [8.899, 2.06, 18.1], [7.24, 10.055, 19.494], [2.9, 6.158, 14.756], [2.005, 8.402, 22.024], [9.005, 3.155, 22.044], [9.003, 4.529, 23.513], [2.006, 1.715, 23.563], [8.882, 7.479, 17.793], [5.505, 8.402, 22.024], [0.187, 9.968, 19.416], [2.061, 2.057, 18.3], [5.408, 2.079, 18.203], [5.459, 7.458, 18.22], [3.806, 4.896, 19.322], [3.69, 9.975, 19.442], [7.254, 5.821, 23.138], [3.754, 5.822, 23.138], [7.052, 6.115, 17.65], [9.004, 6.97, 23.559], [5.503, 9.776, 23.491], [5.362, 8.655, 19.916], [2.003, 4.529, 23.512], [5.506, 3.153, 22.044], [3.74, 8.714, 17.823], [7.095, 3.473, 17.879], [1.936, 3.452, 19.864], [0.254, 5.821, 23.137], [4.589, 4.916, 14.915], [3.753, 4.561, 21.559], [0.256, 0.565, 23.127], [8.936, 0.712, 19.611], [4.382, 7.567, 14.099], [0.213, 1.052, 17.93], [0.254, 4.563, 21.557], [5.504, 4.53, 23.512], [7.255, 4.563, 21.558], [3.768, 3.376, 18.043], [0.255, 2.04, 21.748], [9.008, 9.774, 23.492], [2.003, 6.971, 23.557], [1.949, 0.61, 19.728], [3.755, 7.285, 21.742], [0.254, 7.284, 21.74], [9.005, 8.4, 22.024], [9.153, 5.946, 19.161], [0.245, 3.715, 17.753], [2.007, 3.154, 22.044], [9.006, 1.714, 23.566], [7.254, 7.284, 21.741], [7.257, 2.039, 21.749], [1.642, 5.234, 15.984], [9.014, 3.421, 19.78], [0.267, 4.789, 19.511], [5.508, 1.714, 23.566], [2.006, 9.776, 23.492], [5.533, 5.993, 19.754], [9.035, 8.72, 19.922], [3.75, 9.81, 21.539], [2.1, 1.22, 14.85], [9.285, 8.068, 15.11], [7.614, 0.635, 11.339], [8.408, 8.973, 16.099], [5.622, 8.684, 16.332], [4.922, 1.157, 11.632], [4.677, 1.082, 15.065], [4.204, 9.382, 16.483], [1.906, 2.568, 16.229], [9.406, 6.755, 15.978], [10.141, 3.661, 15.26], [8.733, 9.746, 12.474], [6.986, 1.266, 15.969], [9.306, 1.549, 10.601], [3.191, 9.068, 13.79], [5.683, 8.296, 12.03], [5.841, 4.798, 16.565], [7.23, 8.53, 18.262], [5.514, 1.937, 16.105], [8.82, 5.252, 14.941], [8.933, 2.634, 13.253], [1.513, 7.561, 18.877], [0.781, 8.438, 13.636], [3.668, 0.879, 17.902]]}, "structure_after_r2SCAN": {"cell_angstrom": [10.5, 10.5, 29.0], "elements": "Si O O O O Si O Si O O O O O O O O Si O O O O Si Si O Si Si Si Si O O O O O O O O O Si O O O Si Si O O O Si O Si Si Si Si O O Si O O O O O O O Si Si O O Si Si O Si O O O O O O O Hf O O O O O O Hf Hf Hf Hf Hf Hf Hf O O Hf Hf Hf Hf Hf Hf Hf Hf Hf Hf O O O O O Hf O O O Hf O O Hf O O O O O O O O O O O O O Hf O O Hf O O O O O Hf O O O O O Mg Be O O O O Be Be O O O Mg Be Mg Mg O Mg O O Mg O Be Be O", "tags": "000001100110010111111111100010001000000110111110011101001001010011111110221112121112121112222121111112212212211121221112221222122211222211122112111111111111111111111111", "positions_angstrom": [[9.438, 1.567, 7.57], [3.667, 6.087, 7.729], [10.252, 8.343, 5.95], [7.912, 2.169, 7.723], [0.241, 3.894, 8.851], [0.718, 9.644, 11.122], [9.477, 8.8, 13.948], [0.986, 3.529, 7.478], [6.335, 0.138, 7.484], [1.5, 7.85, 14.7], [5.92, 9.739, 10.041], [3.45, 8.221, 9.253], [4.907, 9.695, 5.593], [5.228, 3.307, 13.029], [9.073, 8.654, 8.449], [0.978, 5.216, 10.883], [8.886, 2.354, 14.672], [2.176, 5.338, 13.221], [-0.576, 1.158, 14.405], [2.893, 3.293, 11.692], [10.206, 0.319, 11.53], [6.226, 8.218, 10.528], [5.418, 7.381, 13.266], [7.791, 2.006, 15.832], [10.183, 4.925, 9.906], [6.342, 1.71, 7.84], [2.511, 9.424, 8.663], [1.383, 8.343, 6.153], [1.358, 9.226, 12.587], [2.467, 2.821, 7.6], [5.47, 8.047, 7.533], [5.261, 2.635, 7.023], [5.744, 5.86, 12.874], [9.355, 0.16, 6.789], [1.267, 4.969, 6.804], [10.402, 2.577, 6.714], [9.43, 6.233, 9.19], [3.481, 10.419, 6.004], [10.253, 1.352, 8.964], [1.83, 10.054, 9.997], [5.561, 6.924, 9.753], [2.72, 5.62, 6.483], [1.676, 4.33, 12.082], [9.171, 3.924, 10.824], [6.032, 1.795, 9.436], [5.91, 0.179, 14.924], [9.372, 4.028, 12.474], [7.583, 8.795, 6.204], [6.082, 9.27, 6.669], [6.09, 0.749, 10.687], [0.341, 3.926, 16.199], [9.188, 7.759, 9.754], [2.229, 6.995, 5.719], [3.291, 1.672, 13.736], [9.071, 9.065, 6.86], [2.196, 9.582, 5.434], [9.126, 5.481, 13.004], [1.453, 8.596, 7.759], [3.56, 4.339, 5.816], [7.816, 7.915, 10.614], [3.37, 10.364, 7.645], [-0.081, 8.291, 10.653], [4.518, 7.212, 8.542], [3.714, 2.834, 6.503], [6.751, 4.614, 14.94], [6.498, 8.007, 14.32], [5.513, 4.62, 13.901], [6.258, 9.182, 15.441], [-0.41, 8.469, 18.12], [4.029, 2.369, 12.456], [0.425, 3.443, 12.684], [3.457, 1.497, 5.573], [-0.503, 10.017, 21.506], [3.001, 2.243, 21.714], [1.279, 8.789, 19.882], [3.029, 10.374, 15.318], [6.502, 1.031, 17.727], [6.5, 0.771, 23.095], [4.741, 0.842, 19.608], [6.496, 10.016, 21.508], [4.788, 3.647, 19.82], [3.594, 6.07, 17.434], [1.119, 6.217, 19.103], [4.748, 7.177, 23.526], [6.5, 5.003, 19.368], [2.999, 0.769, 23.094], [8.177, 2.216, 18.085], [6.494, 10.236, 19.457], [2.568, 6.169, 14.925], [1.248, 8.608, 21.991], [8.248, 3.361, 22.01], [8.246, 4.735, 23.48], [1.249, 1.921, 23.53], [8.172, 7.658, 17.811], [4.748, 8.607, 21.99], [-0.548, 10.151, 19.391], [1.317, 2.202, 18.277], [4.646, 2.249, 18.138], [4.742, 7.615, 18.186], [3.059, 5.074, 19.236], [2.963, 10.147, 19.41], [6.497, 6.027, 23.105], [2.997, 6.028, 23.104], [6.388, 6.298, 17.656], [8.247, 7.176, 23.526], [4.746, 9.982, 23.458], [4.632, 8.837, 19.886], [1.246, 4.735, 23.479], [4.749, 3.359, 22.011], [3.038, 8.867, 17.81], [6.393, 3.645, 17.849], [1.194, 3.624, 19.852], [-0.502, 6.027, 23.104], [4.298, 4.987, 14.946], [2.996, 4.767, 21.525], [-0.501, 0.771, 23.094], [8.189, 0.896, 19.607], [3.962, 7.538, 13.916], [-0.537, 1.19, 17.911], [-0.503, 4.769, 21.524], [4.748, 4.736, 23.479], [6.498, 4.769, 21.524], [2.99, 3.53, 18.01], [-0.502, 2.246, 21.715], [8.251, 9.98, 23.459], [1.247, 7.177, 23.524], [1.209, 0.789, 19.715], [2.998, 7.491, 21.709], [-0.503, 7.49, 21.707], [8.248, 8.606, 21.991], [8.442, 6.116, 19.168], [-0.357, 3.839, 17.718], [1.25, 3.36, 22.01], [8.249, 1.919, 23.532], [6.498, 7.49, 21.708], [6.5, 2.245, 21.716], [1.128, 5.259, 15.965], [8.288, 3.596, 19.736], [-0.441, 4.953, 19.467], [4.751, 1.92, 23.533], [1.249, 9.982, 23.459], [4.776, 6.163, 19.693], [8.285, 8.897, 19.879], [2.993, 10.016, 21.506], [1.455, 1.301, 14.641], [8.78, 8.298, 15.205], [7.529, 0.794, 11.445], [7.754, 9.164, 16.108], [4.916, 8.713, 16.266], [4.776, 1.202, 11.592], [4.122, 1.071, 15.019], [3.507, 9.456, 16.453], [1.201, 2.559, 16.145], [8.822, 6.95, 16.023], [9.535, 3.788, 15.247], [8.909, 10.437, 12.916], [6.294, 1.354, 15.99], [9.183, 1.619, 10.5], [2.836, 9.077, 13.808], [5.537, 8.306, 11.985], [5.538, 4.928, 16.488], [6.491, 8.72, 18.217], [4.839, 2.045, 16.08], [8.445, 5.541, 14.766], [8.42, 2.874, 13.184], [0.8, 7.747, 18.838], [0.451, 8.456, 13.734], [2.93, 1.039, 17.89]]}, "run_times": ["melt and quench of 2 cells with the learned potential PET-MAD, 64 runs (168 atoms): 2,767 to 6,503 s each on 4 vCPUs (AMD EPYC, Intel Xeon).", "r²SCAN relaxation, 128 runs (168 atoms): 121 to 727 s each on 16 vCPUs (AMD EPYC, Intel Xeon).", "HSE06 single point, 4 runs (168 atoms): 395 to 955 s each on 16 vCPUs (AMD EPYC, Intel Xeon)."]}